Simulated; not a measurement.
{"formula": "MoMnCo6", "space_group": "Pmm2", "property": "orbital make-up of the electronic states", "method": {"name": "r²SCAN, with Löwdin's projections of the states", "program": "our DFT code", "known_error": "In our tests on 61 crystals, our DFT code and VASP agreed within 0.05 eV on a centre and 1 point on a share nine times in ten, but another choice of orbitals often changes a share by 10 to 60% of itself, and typically moves a centre by 0.1 eV, or by 0.3 for an early metal's d and 0.7 for a metal's p."}, "notes": ["Our DFT code projects the states on free atoms' orbitals, made orthogonal by Löwdin's method, and our own script averages over energy, so counts and shares are approximate.", "A shell's centre is the mean energy of the middle 80% of its filled states, over all its element's atoms, and its marks are the means around their 10% and 90% points. Its count includes its share of the bonds, so a formally empty shell has one too.", "Energies are from the Fermi level, and states are counted down to −12 eV, or −17 for Mo 4d. A shell may have gaps between its marks, so its centre is a mean and needn't be a level. Weight in a distant band can pull a mark far out, and the centre too.", "Densities of states are of both spins, and are converged to about 5%, except beside narrow peaks and in dips. Those at the Fermi level are averaged over about 0.1 eV, so beside a steep edge they take in its tail.", "The rest of the states lies in shells that aren't named, such as most elements' outer s, or in no orbital, as between the atoms. Most metals' empty p shells aren't projected on, so their neighbours' counts and shares take in part of that weight.", "The remaining notes are on the crystal's structure and ground state.", "r²SCAN puts the magnetic metals Cr, Fe and Co too low in energy beside many of their compounds, so one that has been made can seem unstable, most of all where that element is among its competing phases.", "r²SCAN can give a metal moments that are too large, or that the real one lacks, and can choose the wrong order."], "caution": "The crystal's structure or ground state is in some doubt; see the notes after the results.", "structure": {"cell": {"a": 4.106, "b": 5.024, "c": 4.477}, "sites": [["Mo", "1a", 0, 0, 0], ["Mn", "1d", 0.5, 0.5, 0.2787], ["Co", "1b", 0, 0.5, 0.9731], ["Co", "1c", 0.5, 0, 0.3362], ["Co", "2g", 0, 0.2557, 0.4965], ["Co", "2h", 0.5, 0.2485, 0.7938]], "relaxed_in": "r²SCAN", "starting_structure": "a calculated one from the Alexandria database"}, "values": {"filled_shells": {"Mo 4d": {"electrons_per_atom": 5.5, "centre_eV": -3.12, "lower_mark_eV": -5.3, "upper_mark_eV": -0.8}, "Mn 3d": {"electrons_per_atom": 5.7, "centre_eV": -2.91, "lower_mark_eV": -4.8, "upper_mark_eV": -0.9}, "Co 3d": {"electrons_per_atom": 7.8, "centre_eV": -2.54, "lower_mark_eV": -4.6, "upper_mark_eV": -0.7}}, "states_at_the_fermi_level_per_eV_per_atom": 0.83, "mean_states_per_eV_per_atom_in_ranges_from_the_fermi_level": {"−1.5 to 0 eV": 1.33, "−0.3 to 0 eV": 0.86, "0 to 0.3 eV": 0.76, "0 to 1.5 eV": 1.0}, "shares_at_the_fermi_level_percent": {"Co 3d": 70, "Mo 4d": 10, "Mn 3d": 7, "the rest": 12}, "states_at_the_fermi_level_per_eV_per_atom_of_its_element": {"Mo 4d": 0.69, "Mn 3d": 0.49, "Co 3d": 0.77}}, "ground_state": {"method": "r²SCAN", "program": "our DFT code", "energy_above_hull_meV_per_atom": 185, "magnetic_order": "antiferromagnetic"}, "notes_on_the_results": {"notes": ["Within 1.5 eV of the Fermi level the density of states, per eV and atom and averaged over about 0.1 eV, is highest (1.74) at −1.15 eV. Within 1.5 eV of the Fermi level it is lowest (0.74) at +0.10 eV.", "The remaining notes are on the crystal's structure and ground state.", "Against the structure on which the magnetic orders were first compared, the lowest one's relaxation strains the crystal by up to 2.5% and shifts atoms by up to 0.10 Å."]}, "run_times": {"this_property": ["Our DFT code, r²SCAN single point with density of states (16 atoms, 252 k-points, 1,664-point k-mesh for the density of states, spin-polarised): 2.2 min on 16 vCPUs (AMD EPYC)."]}}